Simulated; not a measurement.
{"formula": "Mn2PdTe4", "space_group": "C2/m", "property": "magnetic ground state among collinear orders", "method": {"name": "r²SCAN", "program": "dft", "known_error": "On metals of V to Ni other than oxides and halides in our tests, it told rightly whether a magnet has a net moment or is an antiferromagnet in 82 of 96, made strong magnets' net moments 14% too large on average, and gave moments to 13 of 22 that have no magnetic order. Its competing phases and elements may have used any of our builds. Put on one zero, their energies agreed within 0.13 meV per atom in nine of ten, but about one magnetic run in fifty ended in another state."}, "notes": ["The moments are spins alone, and a site's is that within a sphere whose radius is about 0.4 of its atom's shortest bond.", "A label such as Te2 counts that element's sites, in the structure's order.", "The values with spin–orbit coupling rest on a further run, with no atom moved and the spins started along c. All the others leave it out.", "Plain r²SCAN's moments in the antiferromagnetic metals that we tested were about right where the measured ones are large, but 1 to 2 μB too high where those are about 2 μB or less. Plain r²SCAN also gives moments, small or large, to many metals that have no magnetic order."], "caution": "Some of these results are doubtful; see the notes after them.", "structure": {"cell": {"a": 13.887, "b": 4.09, "c": 6.923, "beta": 118.92}, "sites": [["Mn", "4i", 0.2563, 0, 0.2858], ["Pd", "2a", 0, 0, 0], ["Te", "4i", 0.1128, 0, 0.4495], ["Te", "4i", 0.3634, 0, 0.0231]], "relaxed_in": "r²SCAN", "starting_structure": "a calculated one from the Alexandria database"}, "values": {"magnetic_order": "antiferromagnetic", "kind_of_order_is_decided_in_this_method": true, "net_moment_μB_per_formula_unit": 0.0, "site_moments_μB": {"Mn": [3.97, -3.97], "Te2": [0.13, -0.13]}, "with_spin_orbit": {"sizes_of_spin_moments_μB": {"Mn": 3.97}}, "without_it_on_the_same_k_points": {"sizes_of_spin_moments_μB": {"Mn": 3.96}}, "list_of_orders": [{"order": "the ground state's order (spins opposed in all of the Mn–Mn pairs at 3.81 Å, none at 4.31 Å, none at 5.86 Å and all at 6.13 Å)", "energy_meV_per_magnetic_atom": -25}, {"order": "parallel spins", "energy_meV_per_magnetic_atom": 0}, {"order": "spins opposed in half of the Mn–Mn pairs at 3.81 Å, half at 4.31 Å, all at 5.86 Å and all at 6.13 Å", "energy_meV_per_magnetic_atom": 24}, {"order": "spins opposed in half of the Mn–Mn pairs at 3.81 Å, half at 4.31 Å, all at 5.86 Å and none at 6.13 Å", "energy_meV_per_magnetic_atom": 33}]}, "ground_state": {"method": "r²SCAN", "program": "dft", "energy_above_hull_meV_per_atom": 71}, "notes_on_the_results": {"notes": ["By their coarse meshes of k-points, the list's energies can be several meV off.", "Spins are opposed in all of the Mn–Mn pairs at 3.68 Å and in none at 4.09 Å.", "This is the lowest state found from 12 collinear starts. The list's distances and energies, per Mn, are from rougher runs with fewer k-points, on the structure relaxed from parallel spins. With the two compared states relaxed and with the full k-points, this state lies 39 meV per Mn below parallel spins. The list leaves out further states, from +42 up."]}}